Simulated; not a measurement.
{"formula": "VMnFeRu", "space_group": "F-43m", "property": "Bader charges", "method": {"name": "r²SCAN, with Bader's analysis of the density", "program": "our DFT code", "known_error": "In our tests on over 100 crystals, our DFT code's and VASP's mean charges of an element differed by 0.01 e in the median, and by about 0.3 e at most, in perchlorates, where our DFT code's match a calculation with all the electrons."}, "notes": ["A Bader charge is not an oxidation state: in a salt it's usually smaller, and in an alloy it also counts how the atoms share the space.", "Our own script averages the atoms' charges, and gives any maximum of the density on a bond between two like atoms of a non-metal or metalloid to those atoms.", "Electrons between the atoms, as in an electride, count as an atom's unless the density has a maximum there.", "The remaining notes are on the crystal's structure and ground state.", "r²SCAN puts the magnetic metals Cr, Fe and Co too low in energy beside many of their compounds, so one that has been made can seem unstable, most of all where that element is among its competing phases.", "r²SCAN can give a metal moments that are too large, or that the real one lacks, and can choose the wrong order."], "caution": "The crystal's structure or ground state is in some doubt; see the notes after the results.", "values": {"mean_charges_e": {"V": 1.02, "Mn": 0.46, "Fe": -0.28, "Ru": -1.2}, "mean_basin_volumes_Å3": {"V": 9.8, "Mn": 10.8, "Fe": 12.8, "Ru": 18.1}}, "structure": {"cell": {"a": 5.906}, "sites": [["V", "4a", 0, 0, 0], ["Mn", "4b", 0.5, 0.5, 0.5], ["Fe", "4c", 0.25, 0.25, 0.25], ["Ru", "4d", 0.75, 0.75, 0.75]], "relaxed_in": "r²SCAN", "starting_structure": "a calculated one from the Alexandria database"}, "ground_state": {"method": "r²SCAN", "program": "our DFT code", "energy_above_hull_meV_per_atom": 111, "magnetic_order": "antiferromagnetic"}, "notes_on_the_results": {"notes": ["The remaining notes are on the crystal's structure and ground state.", "In its magnetic order, a distortion strains the crystal by up to 1.2% and shifts atoms by up to 0.05 Å, which is averaged out in the structure that is given."]}, "run_times": {"this_property": ["Our DFT code, r²SCAN single point with Bader charges (8 atoms, 864 k-points, spin-polarised): 99 s on 4 vCPUs (Intel Xeon)."]}}